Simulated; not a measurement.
{"formula": "NaNb2O4(PO4)", "space_group": "P2_12_12_1", "property": "Bader charges", "method": {"name": "r²SCAN, with Bader's analysis of the density", "program": "our DFT code", "known_error": "In our tests on over 100 crystals, our DFT code's and VASP's mean charges of an element differed by 0.01 e in the median, and by about 0.3 e at most, in perchlorates, where our DFT code's match a calculation with all the electrons."}, "notes": ["Sites are numbered by element in the order of the structure's list, and are given only where an element's atoms differ by 0.05 e or more.", "A Bader charge is not an oxidation state: in a salt it's usually smaller, and in an alloy it also counts how the atoms share the space.", "Our own script averages the atoms' charges, and gives any maximum of the density on a bond between two like atoms of a non-metal or metalloid to those atoms.", "The remaining notes are on the crystal's structure and ground state.", "The gap in r²SCAN is typically 20 to 30% too narrow, by our tests."], "structure": {"cell": {"a": 5.402, "b": 6.709, "c": 17.94}, "sites": [["Na", "4a", 0.2102, 0.0297, 0.2853], ["Nb", "4a", 0.2449, 0.2648, 0.6258], ["Nb", "4a", 0.2447, 0.9094, 0.4615], ["P", "4a", 0.2305, 0.4499, 0.8137], ["O", "4a", 0.0286, 0.5463, 0.0914], ["O", "4a", 0.0306, 0.0413, 0.6831], ["O", "4a", 0.0362, 0.9028, 0.8938], ["O", "4a", 0.0545, 0.7183, 0.5096], ["O", "4a", 0.0679, 0.3975, 0.3308], ["O", "4a", 0.225, 0.6206, 0.2325], ["O", "4a", 0.2475, 0.2656, 0.8635], ["O", "4a", 0.2498, 0.9048, 0.0402]], "relaxed_in": "r²SCAN", "starting_structure": "a measured one from the Crystallography Open Database"}, "values": {"mean_charges_e": {"Na": 0.9, "Nb": 2.94, "P": 3.9, "O": -1.34}, "charges_of_unlike_sites_e": {"O1": -1.15, "O2": -1.54, "O3": -1.14, "O4": -1.11, "O5": -1.55, "O6": -1.53, "O7": -1.53, "O8": -1.13}, "mean_basin_volumes_Å3": {"Na": 8.7, "Nb": 9.1, "P": 2.8, "O": 15.9}}, "ground_state": {"method": "r²SCAN", "program": "our DFT code", "energy_above_hull_meV_per_atom": 0, "magnetic_order": "none"}, "notes_on_the_results": {"notes": ["The basins leave out 3% of the cell, where the density is under 0.001 electrons per bohr³.", "The remaining notes are on the crystal's structure and ground state.", "The crystal's relaxation began in space group P2_1 with 48 atoms in the primitive cell, and ended within 0.03 Å of the higher symmetry of space group P2_12_12_1."]}, "run_times": {"this_property": ["Our DFT code, r²SCAN single point with Bader charges (48 atoms, 72 k-points): 79 s on 16 vCPUs (AMD EPYC)."]}}